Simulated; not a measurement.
{"material": "Ir(001) on ScPO₄(100) (zircon structure)", "family": "metal films on oxides and halides", "design": {"metal": "Ir(001)", "substrate": "ScPO4(100)"}, "interface": "Ir(001) on ScPO₄(100) (zircon structure)", "metal_structure": "fcc", "model": "A clean film on a clean face, at 0 K. It is strained to a common cell with at least six of its atoms to a layer, and never to a smaller one or a multiple of that, even where the two lattices match, so it usually meets the face at many different sites. The work of adhesion is the work to part them, or twice the metal's surface energy if that is less. The contact angle follows from it by the Young–Dupré equation.", "method": "r²SCAN+rVV10 with PAW at 450 eV, in the DFT code. The learned potential PET-MAD searched for the face's reconstruction and the film's placing, and DFT relaxed the lowest that it found, with the ceramic's lower half held and the film's outer layers rigid. There is no dipole correction. Each material's crystal and surface energy, and an insulator's band edges, were calculated once beforehand, and aren't among this design's timed runs.", "check_against_measurements": {"summary": "The work of adhesion was compared with published wetting, mostly read at second hand (Harding 1970, Ogino 1973, Li 1992, Gladkikh 2015, and others). Nearly all is of liquid drops, whose works were divided by 0.78, the median ratio of the liquids' measured tensions to the calculated surface energies. On 46 pairs, changes were 0.73 J/m² off, against 0.84 for predicting none, but changes of substrate alone were no better than predicting none, and Fe, Co and Ni on silica came out about 1 J/m² too low. So the least change is supported only for a change of metal. A single contact angle, fitted to all pairs, does better, at 0.60. Pairs that reacted in the laboratory were left out, though some are allowed here, such as Ti on MgO. The angle was not scored, and the height and the barrier are unchecked. Three pairs that were found later, on Y₂O₃ and BaTiO₃, were missed by 0.4 to 0.6 J/m², and leave those figures nearly as they are. Only 16 of the listed crystals were compared, so the rest are unchecked, as are films of Sb, Bi and compounds.", "properties": {"work of adhesion": {"bar": "missed, with an error in a change of 0.73 J/m² where at most 0.45 was allowed, and 73% of signs right where 80% were needed", "least_change_taken_as_resolved": "0.8 J/m²"}}, "failed": {"a work of adhesion's change between two substrates": "an error in a change of 0.68 J/m², against a bar of 0.45 and 0.60 for predicting no change"}}, "work_of_adhesion_J_per_m2": 1.06, "work_to_part_J_per_m2": 1.06, "work_to_part_before_sides_relax_J_per_m2": 1.38, "work_to_part_by_PET_MAD_J_per_m2": 0.36, "given_back_as_sides_relax_J_per_m2": {"film": 0.02, "ceramic": 0.3}, "contact_angle_degrees": 135, "metal_surface_energy_J_per_m2": 3.55, "ceramic_surface_energy_mean_of_both_faces_J_per_m2": 0.94, "first_layer_above_highest_ceramic_atom_angstrom": 1.96, "first_layer_to_nearest_ceramic_atom": {"Ir–O": {"least_angstrom": 2.06, "mean_angstrom": 2.79, "film_atoms": 10, "film_atoms_near_the_least": 4, "near_means_within_angstrom": 0.35}, "Ir–Sc": {"least_angstrom": 3.24, "mean_angstrom": 3.62, "film_atoms": 10, "film_atoms_near_the_least": 5, "near_means_within_angstrom": 0.35}, "Ir–P": {"least_angstrom": 3.28, "mean_angstrom": 3.69, "film_atoms": 10, "film_atoms_near_the_least": 4, "near_means_within_angstrom": 0.35}}, "in_the_top_angstrom_of_a_cell_of_the_bare_face": "2 O", "area_angstrom2": 76.0, "film_principal_strains": [0.0677, -0.0314], "angle_as_laid_between_film_shortest_in_plane_bond_and_face_shortest_repeat_degrees": 0.0, "k_mesh": [4, 2, 1], "electron_barrier_with_HSE06_edges_eV": 2.84, "ceramic_HSE06_gap_on_its_mesh_eV": 6.75, "barrier_range_over_the_middle_atoms_eV": 0.21, "barrier_definition": "The bulk's HSE06 conduction edge, lined up on the electrostatic potential at the slab's middle atoms, less the slab's r²SCAN+rVV10 Fermi level. The range is the span of those atoms' line-ups. That span is between single sites of a thin, relaxed slab, and isn't the mean's error. In 173 test designs the innermost atoms alone moved the mean by at most about 0.25 eV.", "bulk_HSE06_and_r2SCAN_edges_seconds_on_16_CPUs": 99, "crystals": ["ScPO₄ is indexed in I41/amd, with a = 6.565 Å, c = 5.790 Å, as DFT relaxed it. It started from the Crystallography Open Database's entry 9001949, which PET-MAD relaxed first."], "structure_relaxed_by_PET_MAD": {"cell_angstrom": [[5.79, 0.0, 0.0], [0.0, 13.13, 0.0], [0.0, 0.0, 27.632]], "elements": ["O", "O", "O", "O", "Sc", "Sc", "Sc", "Sc", "P", "P", "O", "O", "P", "P", "O", "O", "O", "O", "O", "O", "O", "O", "O", "O", "O", "O", "O", "O", "Sc", "Sc", "Sc", "Sc", "P", "P", "P", "P", "O", "O", "O", "O", "O", "O", "O", "O", "O", "O", "O", "O", "O", "O", "O", "O", "Sc", "Sc", "Sc", "Sc", "P", "P", "P", "P", "O", "O", "O", "O", "O", "O", "O", "O", "O", "O", "O", "O", "Ir", "Ir", "Ir", "Ir", "Ir", "Ir", "Ir", "Ir", "Ir", "Ir", "Ir", "Ir", "Ir", "Ir", "Ir", "Ir", "Ir", "Ir", "Ir", "Ir", "Ir", "Ir", "Ir", "Ir", "Ir", "Ir", "Ir", "Ir", "Ir", "Ir", "Ir", "Ir", "Ir", "Ir", "Ir", "Ir", "Ir", "Ir", "Ir", "Ir"], "positions_angstrom": [[3.948, 0.001, 5.501], [3.948, 6.566, 5.501], [3.288, 3.282, 5.5], [3.288, 9.847, 5.5], [1.54, 3.284, 6.745], [1.54, 9.849, 6.745], [5.697, 0.0, 6.744], [5.697, 6.565, 6.744], [2.901, 0.0, 6.591], [2.901, 6.565, 6.591], [1.876, 5.397, 6.571], [1.876, 11.962, 6.571], [4.336, 3.283, 6.59], [4.336, 9.848, 6.59], [1.878, 1.169, 6.576], [1.878, 7.734, 6.576], [5.36, 2.115, 6.573], [5.36, 8.68, 6.573], [5.359, 4.452, 6.573], [5.359, 11.017, 6.573], [3.805, 13.128, 7.872], [3.805, 6.563, 7.872], [3.431, 3.284, 7.872], [3.431, 9.849, 7.872], [0.467, 13.129, 8.785], [0.467, 6.564, 8.785], [0.98, 3.283, 8.785], [0.98, 9.848, 8.785], [4.342, 0.0, 9.972], [4.342, 6.565, 9.972], [2.895, 3.282, 9.972], [2.895, 9.848, 9.972], [5.79, 3.282, 9.972], [5.79, 9.848, 9.972], [1.447, 0.0, 9.972], [1.447, 6.565, 9.972], [4.815, 4.47, 9.972], [4.815, 11.035, 9.972], [2.422, 5.378, 9.972], [2.422, 11.943, 9.972], [4.815, 2.095, 9.972], [4.815, 8.66, 9.972], [2.422, 1.187, 9.972], [2.422, 7.752, 9.972], [0.966, 3.272, 11.181], [0.97, 9.853, 11.173], [0.482, 0.006, 11.183], [0.477, 6.566, 11.171], [3.378, 3.248, 12.107], [3.381, 9.865, 12.072], [3.857, 13.151, 12.125], [3.856, 6.561, 12.063], [1.462, 3.293, 13.302], [1.455, 9.838, 13.26], [5.775, 13.125, 13.298], [5.79, 6.574, 13.255], [2.879, 13.106, 13.308], [2.874, 6.575, 13.236], [4.361, 3.315, 13.283], [4.364, 9.83, 13.246], [1.911, 1.173, 13.365], [1.892, 7.752, 13.245], [5.324, 2.115, 13.368], [5.352, 8.657, 13.24], [1.898, 5.394, 13.268], [1.883, 11.936, 13.288], [5.358, 4.481, 13.248], [5.332, 11.018, 13.302], [3.872, 13.029, 14.488], [3.892, 6.609, 14.39], [3.362, 3.432, 14.451], [3.352, 9.763, 14.404], [0.758, 9.411, 16.5], [0.72, 6.768, 16.502], [0.754, 4.132, 16.503], [0.745, 1.52, 16.518], [0.735, 12.041, 16.511], [3.673, 9.414, 16.472], [3.609, 6.77, 16.466], [3.672, 4.123, 16.496], [3.635, 1.524, 16.621], [3.624, 12.049, 16.522], [2.224, 10.724, 18.319], [2.225, 8.09, 18.308], [2.216, 5.465, 18.314], [2.187, 2.843, 18.354], [2.159, 0.213, 18.356], [-0.724, 10.72, 18.324], [-0.744, 8.096, 18.31], [-0.747, 5.46, 18.313], [-0.682, 2.842, 18.352], [-0.685, 0.212, 18.362], [0.744, 9.405, 20.215], [0.744, 6.779, 20.215], [0.744, 4.153, 20.215], [0.744, 1.527, 20.215], [0.744, 12.031, 20.215], [3.638, 9.405, 20.215], [3.638, 6.779, 20.215], [3.638, 4.153, 20.215], [3.638, 1.527, 20.215], [3.638, 12.031, 20.215], [2.191, 10.718, 22.132], [2.191, 8.092, 22.132], [2.191, 5.466, 22.132], [2.191, 2.84, 22.132], [2.191, 0.214, 22.132], [-0.704, 10.718, 22.132], [-0.704, 8.092, 22.132], [-0.704, 5.466, 22.132], [-0.704, 2.84, 22.132], [-0.704, 0.214, 22.132]]}, "structure_relaxed_by_DFT": {"cell_angstrom": [[5.79, 0.0, 0.0], [0.0, 13.13, 0.0], [0.0, 0.0, 27.632]], "elements": ["O", "O", "O", "O", "Sc", "Sc", "Sc", "Sc", "P", "P", "O", "O", "P", "P", "O", "O", "O", "O", "O", "O", "O", "O", "O", "O", "O", "O", "O", "O", "Sc", "Sc", "Sc", "Sc", "P", "P", "P", "P", "O", "O", "O", "O", "O", "O", "O", "O", "O", "O", "O", "O", "O", "O", "O", "O", "Sc", "Sc", "Sc", "Sc", "P", "P", "P", "P", "O", "O", "O", "O", "O", "O", "O", "O", "O", "O", "O", "O", "Ir", "Ir", "Ir", "Ir", "Ir", "Ir", "Ir", "Ir", "Ir", "Ir", "Ir", "Ir", "Ir", "Ir", "Ir", "Ir", "Ir", "Ir", "Ir", "Ir", "Ir", "Ir", "Ir", "Ir", "Ir", "Ir", "Ir", "Ir", "Ir", "Ir", "Ir", "Ir", "Ir", "Ir", "Ir", "Ir", "Ir", "Ir", "Ir", "Ir"], "positions_angstrom": [[3.948, 0.001, 5.501], [3.948, 6.566, 5.501], [3.288, 3.282, 5.5], [3.288, 9.847, 5.5], [1.54, 3.284, 6.745], [1.54, 9.849, 6.745], [5.697, 0.0, 6.744], [5.697, 6.565, 6.744], [2.901, 0.0, 6.591], [2.901, 6.565, 6.591], [1.876, 5.397, 6.571], [1.876, 11.962, 6.571], [4.336, 3.283, 6.59], [4.336, 9.848, 6.59], [1.878, 1.169, 6.576], [1.878, 7.734, 6.576], [5.36, 2.115, 6.573], [5.36, 8.68, 6.573], [5.359, 4.452, 6.573], [5.359, 11.017, 6.573], [3.805, 13.128, 7.872], [3.805, 6.563, 7.872], [3.431, 3.284, 7.872], [3.431, 9.849, 7.872], [0.467, 13.129, 8.785], [0.467, 6.564, 8.785], [0.98, 3.283, 8.785], [0.98, 9.848, 8.785], [4.342, 0.0, 9.972], [4.342, 6.565, 9.972], [2.895, 3.282, 9.972], [2.895, 9.848, 9.972], [5.79, 3.282, 9.972], [5.79, 9.848, 9.972], [1.447, 0.0, 9.972], [1.447, 6.565, 9.972], [4.815, 4.47, 9.972], [4.815, 11.035, 9.972], [2.422, 5.378, 9.972], [2.422, 11.943, 9.972], [4.815, 2.095, 9.972], [4.815, 8.66, 9.972], [2.422, 1.187, 9.972], [2.422, 7.752, 9.972], [0.975, 3.273, 11.165], [0.976, 9.855, 11.161], [0.475, 0.006, 11.168], [0.472, 6.562, 11.16], [3.381, 3.259, 12.065], [3.377, 9.868, 12.034], [3.862, 13.148, 12.092], [3.863, 6.56, 12.024], [1.464, 3.301, 13.302], [1.45, 9.838, 13.295], [5.773, 13.123, 13.31], [5.795, 6.573, 13.284], [2.87, 13.118, 13.261], [2.872, 6.577, 13.186], [4.372, 3.309, 13.233], [4.37, 9.832, 13.196], [1.91, 1.186, 13.309], [1.897, 7.756, 13.202], [5.323, 2.106, 13.307], [5.35, 8.658, 13.195], [1.908, 5.389, 13.228], [1.889, 11.939, 13.252], [5.358, 4.48, 13.212], [5.325, 11.028, 13.258], [3.858, 13.067, 14.456], [3.891, 6.607, 14.341], [3.372, 3.399, 14.406], [3.356, 9.768, 14.355], [0.755, 9.408, 16.434], [0.717, 6.781, 16.439], [0.752, 4.152, 16.42], [0.734, 1.528, 16.416], [0.725, 12.033, 16.416], [3.637, 9.415, 16.378], [3.632, 6.777, 16.374], [3.63, 4.139, 16.394], [3.635, 1.528, 16.489], [3.644, 12.042, 16.418], [2.223, 10.73, 18.203], [2.241, 8.094, 18.194], [2.231, 5.466, 18.198], [2.182, 2.839, 18.225], [2.16, 0.215, 18.226], [-0.743, 10.723, 18.205], [-0.766, 8.097, 18.195], [-0.758, 5.459, 18.198], [-0.7, 2.842, 18.223], [-0.682, 0.216, 18.234], [0.739, 9.407, 20.11], [0.739, 6.781, 20.11], [0.739, 4.155, 20.11], [0.739, 1.529, 20.11], [0.739, 12.033, 20.11], [3.634, 9.407, 20.11], [3.634, 6.781, 20.11], [3.634, 4.155, 20.11], [3.634, 1.529, 20.11], [3.634, 12.033, 20.11], [2.187, 10.72, 22.028], [2.187, 8.094, 22.028], [2.187, 5.468, 22.028], [2.187, 2.842, 22.028], [2.187, 0.216, 22.028], [-0.708, 10.72, 22.028], [-0.708, 8.094, 22.028], [-0.708, 5.468, 22.028], [-0.708, 2.842, 22.028], [-0.708, 0.216, 22.028]]}, "run_times": ["search of a film's placings with PET-MAD (112 atoms): 62 s on 16 vCPUs (AMD EPYC).", "r²SCAN+rVV10 relaxation of a slab, 5 runs (40 to 112 atoms): 24 to 307 s each on 16 vCPUs (AMD EPYC, Intel Xeon).", "r²SCAN+rVV10 levels of a slab (112 atoms): 84 s on 16 vCPUs (Intel Xeon)."]}